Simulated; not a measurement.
{"formula": "ZrPd6Al5", "space_group": "Cmmm", "property": "orbital make-up of the electronic states", "method": {"name": "r²SCAN, with Löwdin's projections of the states", "program": "our DFT code", "known_error": "In our tests on 61 crystals, our DFT code and VASP agreed within 0.05 eV on a centre and 1 point on a share nine times in ten, but another choice of orbitals often changes a share by 10 to 60% of itself, and typically moves a centre by 0.1 eV, or by 0.3 for an early metal's d and 0.7 for a metal's p."}, "notes": ["Our DFT code projects the states on free atoms' orbitals, made orthogonal by Löwdin's method, and our own script averages over energy, so counts and shares are approximate.", "A shell's centre is the mean energy of the middle 80% of its filled states, over all its element's atoms, and its marks are the means around their 10% and 90% points. Its count includes its share of the bonds, so a formally empty shell has one too.", "Energies are from the Fermi level, and states are counted down to −12 eV, or −17 for Zr 4d and Al 3p. A shell may have gaps between its marks, so its centre is a mean and needn't be a level. Weight in a distant band can pull a mark far out, and the centre too.", "Densities of states are of both spins, and are converged to about 5%, except beside narrow peaks and in dips. Those at the Fermi level are averaged over about 0.1 eV, so beside a steep edge they take in its tail.", "The rest of the states lies in shells that aren't named, such as most elements' outer s, or in no orbital, as between the atoms. Most metals' empty p shells aren't projected on, so their neighbours' counts and shares take in part of that weight."], "values": {"filled_shells": {"Zr 4d": {"electrons_per_atom": 2.9, "centre_eV": -3.23, "lower_mark_eV": -6.2, "upper_mark_eV": -0.3}, "Pd 4d": {"electrons_per_atom": 9.3, "centre_eV": -4.07, "lower_mark_eV": -5.8, "upper_mark_eV": -2.3}, "Al 3p": {"electrons_per_atom": 2.2, "centre_eV": -4.01, "lower_mark_eV": -7.5, "upper_mark_eV": -0.7}}, "states_at_the_fermi_level_per_eV_per_atom": 0.35, "mean_states_per_eV_per_atom_in_ranges_from_the_fermi_level": {"−1.5 to 0 eV": 0.43, "−0.3 to 0 eV": 0.39, "0 to 0.3 eV": 0.32, "0 to 1.5 eV": 0.38}, "shares_at_the_fermi_level_percent": {"Al 3p": 33, "Pd 4d": 28, "Zr 4d": 21, "the rest": 18}, "states_at_the_fermi_level_per_eV_per_atom_of_its_element": {"Zr 4d": 0.88, "Pd 4d": 0.19, "Al 3p": 0.28}}, "structure": {"cell": {"a": 4.407, "b": 13.197, "c": 6.207}, "sites": [["Zr", "2a", 0, 0, 0], ["Pd", "4l", 0, 0.5, 0.2632], ["Pd", "8n", 0, 0.1723, 0.2569], ["Al", "2d", 0, 0, 0.5], ["Al", "4i", 0, 0.3307, 0], ["Al", "4j", 0, 0.3371, 0.5]], "relaxed_in": "r²SCAN", "starting_structure": "a calculated one from the Alexandria database"}, "ground_state": {"method": "r²SCAN", "program": "our DFT code", "energy_above_hull_meV_per_atom": 69, "magnetic_order": "none"}, "notes_on_the_results": {"notes": ["Within 1.5 eV of the Fermi level the density of states, per eV and atom and averaged over about 0.1 eV, is highest (0.56) at −1.05 eV. It stays above half of that from −1.43 to +0.47 eV. Within 1.5 eV of the Fermi level it is lowest (0.21) at the lower end of that range.", "The remaining notes are on the crystal's structure and ground state.", "The crystal's relaxation began in space group P2/m with 12 atoms in the primitive cell, and ended within 0.03 Å of the higher symmetry of space group Cmmm."]}, "run_times": {"this_property": ["Our DFT code, r²SCAN single point with density of states (12 atoms, 324 k-points, 1,760-point k-mesh for the density of states): 44 s on 16 vCPUs (AMD EPYC)."]}}